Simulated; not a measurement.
{"formula": "Y3MgCu2", "space_group": "P4/mmm", "property": "optical response and colour of a metal", "method": {"name": "r²SCAN", "program": "dft", "known_error": "In our tests on 21 metals, its reflectance near 633 nm missed the measured one by 4 percentage points in the median, but by 19 to 28 in copper, TiN and AuAl₂, and in an earlier test by 38 in VN."}, "notes": ["The spectrum is that of independent particles, without local fields or spin–orbit coupling. The free electrons' damping isn't calculated, but taken as 0.1 eV. The transitions between bands are smeared by 0.1 eV, and their lifetimes, which would smooth peaks and dips, are left out.", "A reflectance is a flat surface's at normal incidence, and the colour is that of its mirror reflection in daylight. They and ε are means over polarisations. The film is free-standing and has that mean ε, and the sunlight is AM1.5G. The sphere is far smaller than the wavelength, and a value for a range is a mean over photon energy.", "r²SCAN puts the filled d bands of Cu too high, so any transitions from them begin too low, in a true metal by some tenths of an eV.", "The lowest plasmon is taken as the first energy at which ε₁ rises through zero with an ε₂ under 2, or under 5 if that zero is sharp. The strongest peak of energy loss can lie far higher. Over 8 eV ε₁ often grazes zero, so the plasmon can be many eV wide, and another zero could have counted. Its energy hasn't been tested against measurement."], "structure": {"cell": {"a": 3.482, "c": 11.475}, "sites": [["Y", "1a", 0, 0, 0], ["Y", "2g", 0, 0, 0.2972], ["Mg", "1d", 0.5, 0.5, 0.5], ["Cu", "2h", 0.5, 0.5, 0.1555]], "relaxed_in": "r²SCAN", "starting_structure": "a calculated one from the Alexandria database"}, "values": {"unscreened_plasma_energy_of_free_electrons_eV": 3.9, "least_unscreened_plasma_energy_over_polarisations_eV": 3.19, "polarisation_of_plasmon_and_onset": "across c", "lowest_plasmon_eV": 11.99, "interband_onset_eV": null, "reflectance_percent": {"450 nm": 47, "550 nm": 54, "633 nm": 53, "650 nm": 56}, "permittivity_at_633_nm": {"ε1": -4.8, "ε2": 11}, "interband_ε2": {"0.5 eV": 65, "0.75 eV": 42, "1 eV": 29, "1.25 eV": 20, "1.5 eV": 17, "2 eV": 11, "3 eV": 5.7, "5 eV": 5.9}, "plasmonic_quality_−ε1/ε2_at_633_nm": 0.42, "colour_CIELAB": {"L*": 78, "a*": -3, "b*": 6, "C*": 7}, "sunlight_absorbed_by_an_opaque_piece_percent": 40, "daylight_through_a_10_nm_film_percent": 37, "width_of_hyperbolic_range_eV": 0.0, "absorption_of_a_small_sphere_in_water_um2_per_um3": {"400 to 700 nm": 30, "700 to 1350 nm": 6.8}, "mean_interband_ε2_from_800_to_2500_nm": 32}, "ground_state": {"method": "r²SCAN", "program": "dft", "energy_above_hull_meV_per_atom": 20, "magnetic_order": "none"}, "notes_on_the_results": {"notes": ["The free electrons' plasma energy is 3.90 eV (4.2 across c and 3.2 along c). The plasmon is given for light polarised across c, where the crystal conducts best. That polarisation's ε₁ first rises through zero at 3.13 eV, but with an ε₂ of 5.9 that is too damped to count as a plasmon. The lowest zero that is sharp, or has little loss, is the plasmon at 11.99 eV.", "Up to 8 eV, the mean ε₂ of the transitions between bands has a local peak of 9.3 at 4.2 eV. For light polarised across c, the ε₂ of the transitions between bands is already over 1 at 0.3 eV, the lowest energy that is looked at, so no onset is given. A clear window, in which it stays under 1 just above the plasmon, is looked for only where the plasmon lies under 5 eV.", "At 633 nm, by axis, ε is −2.6 + 9.7i across c and −9.2 + 15i along c. Depending on the polarisation, it reflects 48% across c and 64% along c, a contrast of 16 points.", "Between 0.5 and 5 eV, a small sphere of it in water absorbs with its most prominent peak at 2.95 eV, where its cross-section for each volume is 48 μm² per μm³ and ε is −1.2 + 4.8i for the polarisation that absorbs most. By 5 eV that cross-section has risen further, to 89. The sphere's plasmon needs ε₁ near −3.5 and a small ε₂.", "From 4.24 eV to 4.53 eV, ε₁ is negative for one polarisation and positive for another, and that is the widest of several such stretches. But to count as hyperbolic it has to be larger in size than ε₂ in both, and no such range is 0.05 eV wide. Within that stretch it comes nearest at 4.40 eV, where ε is −1.2 + 9.6i across c and 0.27 + 8.0i along c."]}, "run_times": {"this_property": ["r²SCAN single point with independent-particle optics (6 atoms, 486 k-points, 97 bands, k·p interpolation between the k-points): 56 s on 4 vCPUs (AMD EPYC)."]}}